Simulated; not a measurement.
{"formula": "NbVAl", "space_group": "Imma", "property": "magnetocrystalline anisotropy and orbital moments", "method": {"name": "r²SCAN with spin–orbit coupling, in the projected form, by second variation, summed by tetrahedra, without the spins' canting", "program": "dft", "known_error": "On 20 ferromagnetic metals in our tests, given their measured structures and orders, it had the measured easy direction for 16 and the anisotropy constant within a factor of two for 10, but another order can reverse its sign. r²SCAN has no unique form for spins that can tilt. On 60 random magnets with small cells, in the DFT code but with smearing, older PAW data and coarser k-meshes, the spin–orbit part in its multicollinear form, which we trust less, differed from the projected form's by a median of 21%, and had the other sign for 6."}, "notes": ["The anisotropy is for 0 K, and includes the dipolar energy. We haven't tested the orbital moments against measurements."], "caution": "The crystal's structure or ground state is in some doubt; see the notes after the results.", "structure": {"cell": {"a": 4.91, "b": 5.168, "c": 7.401}, "sites": [["Nb", "4e", 0, 0.25, 0.6307], ["V", "4c", 0.25, 0.25, 0.25], ["Al", "4a", 0, 0, 0]], "relaxed_in": "r²SCAN", "starting_structure": "a calculated one from the Alexandria database"}, "values": {"anisotropy_constant_MJ_per_m3": 0.059, "anisotropy_energy_meV_per_magnetic_atom": 0.017, "easy_axis": "c", "hard_axis": "b", "direction_is_clear_of_the_k_point_error": true, "orbital_moments_μB": {"spins along c": {"V": -0.021}, "spins along a": {"V": -0.027}}}, "ground_state": {"method": "r²SCAN", "program": "dft", "energy_above_hull_meV_per_atom": 107, "magnetic_order": "antiferromagnetic"}, "notes_on_the_results": {"notes": ["In the calculated order, spins are opposed in all of the V–V pairs at 2.46 Å. The real crystal's pattern can be another.", "Spin–orbit coupling is added to the collinear state by second variation. In r²SCAN the spin moments within atomic spheres are V ±0.79 μB.", "The easiest direction is c. Spins along a cost 0.0172 meV per magnetic atom more, and along b, the hardest, 0.0478. The barrier between the first two is K = 0.059 MJ/m³, to within about 0.009 from the k-points and how they are summed.", "In meV per magnetic atom, the energy along a less that along c is made of +0.0067 from spin–orbit coupling in second variation with smearing, +0.0019 from removing the smearing and +0.0087 from the dipolar fields between the atoms (without a sample's shape). Half the change in each element's spin–orbit energy is Nb +0.0209, V −0.0112, Al −0.0005. That splits what two elements cause together equally between them, and would add up to the first part if second order were exact.", "Orbital moments are means over a site's atoms, projected on orthogonalised (Löwdin) atomic orbitals, in second variation, and positive where parallel to the atom's spin.", "The dipolar part is summed over the spin density of the run without spin–orbit coupling. It leaves out each atom's field on itself, taking an atom to be all the points that lie nearest to it. With touching spheres as the atoms, it would be +0.0096 meV per magnetic atom, in place of +0.0087.", "In its projected form, r²SCAN sees the spin density only along the direction that is being tested, so a tilt of the spins away from that direction has no exchange field. Symmetry lets the spins cant when they lie along some of these directions. The projected form leaves out the energy of that canting, which can exceed the whole anisotropy, and reverse its sign.", "The finest k-mesh has 1,728 points. The directions' energies are summed on it by tetrahedra, which have no smearing but converge more slowly with the k-mesh. The density, the spin and orbital moments and the elements' shares have a Gaussian smearing of 0.1 eV. The PAW data and the cutoff, of 429 eV, are the defaults of the DFT code.", "The remaining notes are on the crystal's structure and ground state.", "Only some starts reach its moments, and DFT often gives such a metal moments that the real one lacks, so this one's may not be real."]}, "run_times": {"this_property": ["r²SCAN single point (12 atoms, 216 k-points, spin-polarised): 22 s on 4 vCPUs (Intel Xeon).", "NumPy and SciPy, dipolar sum over the spin density: 4 s on 4 vCPUs (Intel Xeon).", "r²SCAN single point with force-theorem magnetic anisotropy, continued from the converged state (12 atoms, 216 k-points, 1,728-point k-mesh for the non-self-consistent bands, spin-polarised): 2.9 min on 4 vCPUs (Intel Xeon).", "Together these used 13 vCPU-minutes."]}}